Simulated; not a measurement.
{"formula": "Nb2Te2S", "space_group": "P2_1/m", "property": "band gap", "method": {"name": "HSE06, without phonons or spin–orbit coupling, but for the values that name the coupling", "program": "dft", "known_error": "In our tests HSE06 closed several narrow gaps, of up to 0.3 eV, and an optical one of 0.75 eV. A zero can also be false where the real crystal has a lower symmetry."}, "notes": ["The calculation keeps the crystal's symmetry, so it could miss a gap that needs orbitals or charges to order, or atoms to pair."], "values": {"band_gap_eV": 0.0, "band_gap_with_spin_orbit_eV": 0.0}, "structure": {"cell": {"a": 6.863, "b": 3.588, "c": 9.593, "beta": 101.96}, "sites": [["Nb", "2e", 0.1094, 0.25, 0.1152], ["Nb", "2e", 0.3274, 0.25, 0.5056], ["Te", "2e", 0.5221, 0.25, 0.2807], ["Te", "2e", 0.9742, 0.25, 0.6608], ["S", "2e", 0.7577, 0.25, 0.0083]], "relaxed_in": "r²SCAN", "starting_structure": "a calculated one, made by putting other elements into a structure from the Materials Project or the Crystallography Open Database and relaxing it with the learned potential PET-OMat"}, "ground_state": {"method": "r²SCAN", "program": "dft", "energy_above_hull_meV_per_atom": 37, "band_gap_eV": 0.0, "band_gap_with_spin_orbit_eV": 0.0, "magnetic_order": "none"}, "notes_on_the_results": {"notes": ["When HSE06 is made self-consistent with spin–orbit coupling, there is still no gap."]}, "run_times": {"this_property": ["HSE06 single point with band energies (10 atoms, 72 k-points, bands at 8 k-points): 38 s on 16 vCPUs (AMD EPYC).", "HSE06 single point (10 atoms, 72 k-points): 22 s on 16 vCPUs (AMD EPYC).", "r²SCAN+SOC single point with band energies (10 atoms, 120 k-points, with a search for the band edges over many further k-points): 23 s on 16 vCPUs (AMD EPYC).", "HSE06+SOC single point with band energies (10 atoms, 72 k-points, bands at 2 k-points): 3.4 min on 32 vCPUs (AMD EPYC).", "Together these used 2.2 vCPU-hours."]}}